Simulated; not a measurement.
{"formula": "SrRhIrO6", "space_group": "P312", "property": "dielectric response", "method": {"name": "PBEsol+U (U = 2.5 eV on Ir and 3.5 eV on Rh) perturbation theory, at 0 K", "program": "dft", "known_error": "In our tests of PBEsol on magnetic insulators, nearly all with a U, the electronic permittivity was typically 17% above the measured one (17 crystals, whose mean errors ran from 5 to 40%), and the static one typically 15% off, mostly too high, and at worst by about 43% (19, many measured at room temperature), but no tested crystal had a moment on a 4d or 5d metal."}, "notes": ["The values leave out spin–orbit coupling.", "The remaining notes are on the crystal's structure and ground state.", "The magnetic orders were compared without spin–orbit coupling, which is strong on Rh and Ir, and can change which is lowest.", "r²SCAN can choose the wrong magnetic order, or give one to a crystal that really has none."], "caution": "The crystal's structure or ground state is in some doubt; see the notes after the results.", "structure": {"cell": {"a": 5.21, "c": 5.323}, "sites": [["Sr", "1a", 0, 0, 0], ["Rh", "1d", "1/3", "2/3", 0.5], ["Ir", "1f", "2/3", "1/3", 0.5], ["O", "6l", 0.3755, 0.0053, 0.6983]], "relaxed_in": "r²SCAN", "starting_structure": "a calculated one from the Alexandria database"}, "values": {"static_permittivity": null, "electronic_permittivity": null, "ionic_permittivity": null, "refractive_index": null, "principal_refractive_indices": null, "birefringence": null, "reflectance_below_the_gap": null, "electronic_polarisability_Å3_per_formula_unit": null, "static_permittivity_tensor": null, "electronic_permittivity_tensor": null, "born_charges_e": null, "infrared_active_frequencies_cm-1": null, "permittivity_that_each_adds": null, "other_optical_frequencies_cm-1": null, "highest_polar_longitudinal_frequency_cm-1": null}, "ground_state": {"method": "r²SCAN", "program": "dft", "energy_above_hull_meV_per_atom": 26, "magnetic_order": "antiferromagnetic"}, "notes_on_the_results": {"notes": ["No permittivity is given. In r²SCAN the gap is under 0.3 eV, so the crystal was relaxed again in PBEsol+U, with a U of 2.5 eV on Ir and 3.5 eV on Rh. These results are for that crystal, and the structure that is given is the one from which it began. The new cell is 1.7% smaller. In PBEsol+U the crystal has no gap, so it screens a steady field completely.", "The remaining notes are on the crystal's structure and ground state.", "In its magnetic order, a distortion strains the crystal by up to 1.3% and shifts atoms by up to 0.02 Å, which is averaged out in the structure that is given.", "Without a U, the gap in r²SCAN of a compound with moments on an open d shell can be several times too narrow."]}, "run_times": {"this_property": ["PBEsol+U single point, 13 runs (18 atoms, spin-polarised): from 16 s to 31 s (both of those: 36 k-points) on 4 vCPUs (Intel Xeon), summing to 4.4 min.", "PBEsol+U single point (18 atoms, 360 k-points, spin-polarised): 37 s on 16 vCPUs (Intel Xeon).", "PBEsol+U search for the lowest filling of the orbitals, 2 runs (18 atoms, 12 k-points, spin-polarised, light settings): 13 to 20 s each on 4 vCPUs (Intel Xeon).", "PBEsol+U relaxation (18 atoms, 168 k-points, spin-polarised, 15 steps): 48 s on 16 vCPUs (AMD EPYC).", "PBEsol+U single point with band energies (18 atoms, 360 k-points, bands at 287 k-points, spin-polarised): 96 s on 16 vCPUs (Intel Xeon).", "Together these used 68 vCPU-minutes."]}}